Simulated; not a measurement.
{"formula": "SrIrAs", "space_group": "I4_1md", "property": "Bader charges", "method": {"name": "r²SCAN, with Bader's analysis of the density", "program": "our DFT code", "known_error": "In our tests on over 100 crystals, our DFT code's and VASP's mean charges of an element differed by 0.01 e in the median, and by about 0.3 e at most, in perchlorates, where our DFT code's match a calculation with all the electrons."}, "notes": ["A Bader charge is not an oxidation state: in a salt it's usually smaller, and in an alloy it also counts how the atoms share the space.", "Our own script averages the atoms' charges, and gives any maximum of the density on a bond between two like atoms of a non-metal or metalloid to those atoms.", "Electrons between the atoms, as in an electride, count as an atom's unless the density has a maximum there.", "The values leave out spin–orbit coupling."], "structure": {"cell": {"a": 4.395, "c": 14.077}, "sites": [["Sr", "4a", 0, 0, 0], ["Ir", "4a", 0, 0, 0.4117], ["As", "4a", 0, 0, 0.5827]], "relaxed_in": "r²SCAN", "starting_structure": "a calculated one from the Alexandria database"}, "values": {"mean_charges_e": {"Sr": 1.42, "Ir": -0.95, "As": -0.47}, "mean_basin_volumes_Å3": {"Sr": 17.9, "Ir": 27.1, "As": 23.0}}, "ground_state": {"method": "r²SCAN", "program": "our DFT code", "energy_above_hull_meV_per_atom": 77, "magnetic_order": "none"}, "notes_on_the_results": {"notes": ["The remaining notes are on the crystal's structure and ground state.", "The crystal lies 77 meV per atom above another structure of this formula, one built by analogy with a form of SrIrP, in space group P2_13."]}, "run_times": {"this_property": ["Our DFT code, r²SCAN single point with Bader charges (6 atoms, 800 k-points): 35 s on 4 vCPUs (Intel Xeon)."]}}